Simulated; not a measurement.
{"material": "Pb(111) on CaCO₃(10−14) (calcite structure)", "family": "metal films on oxides and halides", "design": {"metal": "Pb(111)", "substrate": "CaCO3(10-14)"}, "interface": "Pb(111) on CaCO₃(10−14) (calcite structure)", "metal_structure": "fcc", "model": "A clean film on a clean face, at 0 K. It is strained to a common cell with at least six of its atoms to a layer, and never to a smaller one or a multiple of that, even where the two lattices match, so it usually meets the face at many different sites. The work of adhesion is the work to part them, or twice the metal's surface energy if that is less. The contact angle follows from it by the Young–Dupré equation.", "method": "r²SCAN+rVV10 with PAW at 450 eV, in the DFT code. The learned potential PET-MAD searched for the face's reconstruction and the film's placing, and DFT relaxed the lowest that it found, with the ceramic's lower half held and the film's outer layers rigid. There is no dipole correction. Each material's crystal and surface energy, and an insulator's band edges, were calculated once beforehand, and aren't among this design's timed runs.", "check_against_measurements": {"summary": "The work of adhesion was compared with published wetting, mostly read at second hand (Harding 1970, Ogino 1973, Li 1992, Gladkikh 2015, and others). Nearly all is of liquid drops, whose works were divided by 0.78, the median ratio of the liquids' measured tensions to the calculated surface energies. On 46 pairs, changes were 0.73 J/m² off, against 0.84 for predicting none, but changes of substrate alone were no better than predicting none, and Fe, Co and Ni on silica came out about 1 J/m² too low. So the least change is supported only for a change of metal. A single contact angle, fitted to all pairs, does better, at 0.60. Pairs that reacted in the laboratory were left out, though some are allowed here, such as Ti on MgO. The angle was not scored, and the height and the barrier are unchecked. Three pairs that were found later, on Y₂O₃ and BaTiO₃, were missed by 0.4 to 0.6 J/m², and leave those figures nearly as they are. Only 16 of the listed crystals were compared, so the rest are unchecked, as are films of Sb, Bi and compounds.", "properties": {"work of adhesion": {"bar": "missed, with an error in a change of 0.73 J/m² where at most 0.45 was allowed, and 73% of signs right where 80% were needed", "least_change_taken_as_resolved": "0.8 J/m²"}}, "failed": {"a work of adhesion's change between two substrates": "an error in a change of 0.68 J/m², against a bar of 0.45 and 0.60 for predicting no change"}}, "work_of_adhesion_J_per_m2": 0.33, "work_to_part_J_per_m2": 0.33, "work_to_part_before_sides_relax_J_per_m2": 0.34, "work_to_part_by_PET_MAD_J_per_m2": 0.16, "given_back_as_sides_relax_J_per_m2": {"film": 0.01, "ceramic": 0.01}, "contact_angle_degrees": 107, "metal_surface_energy_J_per_m2": 0.47, "ceramic_surface_energy_mean_of_both_faces_J_per_m2": 0.64, "first_layer_above_highest_ceramic_atom_angstrom": 2.89, "first_layer_to_nearest_ceramic_atom": {"Pb–O": {"least_angstrom": 2.91, "mean_angstrom": 3.4, "film_atoms": 11, "film_atoms_near_the_least": 4, "near_means_within_angstrom": 0.35}, "Pb–Ca": {"least_angstrom": 3.78, "mean_angstrom": 4.08, "film_atoms": 11, "film_atoms_near_the_least": 6, "near_means_within_angstrom": 0.35}, "Pb–C": {"least_angstrom": 3.66, "mean_angstrom": 4.05, "film_atoms": 11, "film_atoms_near_the_least": 5, "near_means_within_angstrom": 0.35}}, "in_the_top_angstrom_of_a_cell_of_the_bare_face": "4 O, 2 C and 2 Ca", "area_angstrom2": 120.4, "film_principal_strains": [0.051, -0.0199], "angle_as_laid_between_film_shortest_in_plane_bond_and_face_shortest_repeat_degrees": 24.7, "k_mesh": [3, 2, 1], "electron_barrier_with_HSE06_edges_eV": 3.43, "ceramic_HSE06_gap_on_its_mesh_eV": 7.19, "barrier_range_over_the_middle_atoms_eV": 0.22, "barrier_definition": "The bulk's HSE06 conduction edge, lined up on the electrostatic potential at the slab's middle atoms, less the slab's r²SCAN+rVV10 Fermi level. The range is the span of those atoms' line-ups. That span is between single sites of a thin, relaxed slab, and isn't the mean's error. In 173 test designs the innermost atoms alone moved the mean by at most about 0.25 eV.", "bulk_HSE06_and_r2SCAN_edges_seconds_on_16_CPUs": 52, "crystals": ["CaCO₃ is indexed in R-3c, with a = 4.994 Å, c = 16.799 Å, as DFT relaxed it. It started from the Crystallography Open Database's entry 9000965, which PET-MAD relaxed first."], "structure_relaxed_by_PET_MAD": {"cell_angstrom": [[-9.463, 0.0, 0.0], [-1.557, -12.725, 0.0], [0.0, 0.0, 29.987]], "elements": ["O", "O", "O", "O", "O", "O", "Ca", "Ca", "Ca", "C", "C", "C", "C", "C", "C", "O", "O", "O", "Ca", "Ca", "Ca", "O", "O", "O", "O", "O", "O", "O", "O", "O", "O", "O", "O", "O", "O", "O", "Ca", "Ca", "Ca", "C", "C", "C", "C", "C", "C", "O", "O", "O", "Ca", "Ca", "Ca", "O", "O", "O", "O", "O", "O", "O", "O", "O", "O", "O", "O", "O", "O", "O", "Ca", "Ca", "Ca", "C", "C", "C", "C", "C", "C", "O", "O", "O", "Ca", "Ca", "Ca", "O", "O", "O", "O", "O", "O", "O", "O", "O", "Pb", "Pb", "Pb", "Pb", "Pb", "Pb", "Pb", "Pb", "Pb", "Pb", "Pb", "Pb", "Pb", "Pb", "Pb", "Pb", "Pb", "Pb", "Pb", "Pb", "Pb", "Pb", "Pb", "Pb", "Pb", "Pb", "Pb", "Pb", "Pb", "Pb", "Pb", "Pb", "Pb", "Pb", "Pb", "Pb", "Pb", "Pb", "Pb", "Pb", "Pb", "Pb", "Pb", "Pb"], "positions_angstrom": [[-9.842, -8.112, 5.501], [-7.207, -12.354, 5.501], [-3.015, -3.87, 5.501], [-5.586, -7.35, 5.5], [-2.951, -11.592, 5.5], [-8.222, -3.108, 5.5], [-9.241, -11.637, 6.257], [-5.049, -3.153, 6.257], [-2.414, -7.395, 6.257], [-2.728, -10.549, 6.18], [-7.999, -2.065, 6.18], [-5.363, -6.307, 6.18], [-8.808, -8.376, 6.18], [-6.173, -12.618, 6.18], [-1.981, -4.134, 6.18], [-3.488, -9.5, 6.097], [-8.759, -1.017, 6.097], [-6.123, -5.259, 6.097], [-5.843, -9.492, 6.256], [-1.65, -1.008, 6.256], [-8.478, -5.25, 6.256], [-8.206, -9.523, 6.095], [-4.014, -1.039, 6.095], [-1.379, -5.281, 6.095], [-1.699, -10.497, 6.98], [-6.969, -2.014, 6.98], [-4.334, -6.256, 6.98], [-8.304, -7.477, 6.979], [-5.669, -11.718, 6.979], [-1.476, -3.235, 6.979], [-5.837, -8.748, 8.45], [-1.645, -0.264, 8.45], [-8.472, -4.506, 8.45], [-1.745, -7.721, 8.451], [-8.573, -11.963, 8.451], [-4.381, -3.479, 8.451], [-7.845, -7.813, 9.227], [-5.21, -12.055, 9.227], [-1.018, -3.572, 9.227], [-8.234, -10.995, 9.227], [-4.042, -2.511, 9.227], [-1.407, -6.753, 9.227], [-4.82, -8.874, 9.227], [-0.628, -0.39, 9.227], [-7.456, -4.632, 9.227], [-8.913, -9.902, 9.227], [-4.721, -1.419, 9.227], [-2.085, -5.661, 9.227], [-1.796, -9.934, 9.227], [-7.066, -1.451, 9.227], [-4.431, -5.692, 9.227], [-6.777, -5.724, 9.227], [-4.142, -9.966, 9.227], [-9.412, -1.483, 9.227], [-9.861, -6.883, 10.018], [-7.228, -11.128, 10.019], [-3.035, -2.638, 10.02], [-1.858, -12.155, 10.02], [-7.124, -3.669, 10.015], [-4.488, -7.912, 10.017], [-1.898, -9.38, 11.518], [-7.192, -0.983, 11.528], [-4.528, -5.078, 11.522], [-7.336, -8.158, 11.522], [-4.859, -12.364, 11.531], [-0.523, -3.915, 11.499], [-10.657, -12.485, 12.207], [-6.499, -3.984, 12.208], [-3.826, -8.252, 12.204], [-6.884, -7.238, 12.312], [-4.303, -11.498, 12.322], [-9.542, -3.018, 12.32], [-10.327, -9.342, 12.302], [-6.186, -0.89, 12.336], [-3.497, -5.082, 12.302], [-7.508, -6.108, 12.386], [-4.872, -10.339, 12.456], [-0.685, -1.878, 12.397], [-7.226, -10.41, 12.208], [-3.041, -1.875, 12.22], [-9.868, -6.15, 12.213], [-9.572, -10.392, 12.382], [-5.387, -1.897, 12.457], [-2.767, -6.149, 12.38], [-5.839, -7.459, 13.011], [-3.247, -11.795, 12.956], [-8.531, -3.273, 13.053], [-10.078, -8.299, 12.984], [-7.577, -12.548, 13.015], [-3.215, -4.051, 12.997], [-8.328, -9.244, 15.847], [-11.151, -11.545, 15.908], [-10.682, -15.025, 15.8], [-8.786, -5.767, 15.93], [-14.443, -10.351, 15.875], [-14.013, -13.86, 15.935], [-13.633, -17.297, 15.753], [-11.65, -8.055, 15.903], [-7.808, -12.695, 15.825], [-16.867, -16.164, 15.944], [-14.986, -6.89, 15.77], [-7.46, -7.38, 18.594], [-10.29, -9.677, 18.583], [-9.862, -13.159, 18.613], [-9.437, -16.618, 18.577], [-13.634, -8.503, 18.598], [-13.151, -11.991, 18.586], [-12.73, -15.477, 18.591], [-10.779, -6.202, 18.591], [-16.458, -10.818, 18.594], [-16.017, -14.304, 18.616], [-15.6, -17.785, 18.605], [-6.48, -5.573, 21.627], [-9.344, -7.886, 21.627], [-8.908, -11.357, 21.627], [-8.472, -14.828, 21.627], [-12.643, -6.73, 21.627], [-12.207, -10.2, 21.627], [-11.772, -13.671, 21.627], [-11.336, -17.141, 21.627], [-15.507, -9.043, 21.627], [-15.071, -12.514, 21.627], [-14.636, -15.984, 21.627], [-8.099, -9.429, 24.487], [-10.962, -11.743, 24.487], [-10.527, -15.213, 24.487], [-8.534, -5.958, 24.487], [-14.262, -10.586, 24.487], [-13.826, -14.056, 24.487], [-13.39, -17.527, 24.487], [-11.398, -8.272, 24.487], [-7.663, -12.899, 24.487], [-16.69, -16.37, 24.487], [-14.698, -7.115, 24.487]]}, "structure_relaxed_by_DFT": {"cell_angstrom": [[-9.463, 0.0, 0.0], [-1.557, -12.725, 0.0], [0.0, 0.0, 29.987]], "elements": ["O", "O", "O", "O", "O", "O", "Ca", "Ca", "Ca", "C", "C", "C", "C", "C", "C", "O", "O", "O", "Ca", "Ca", "Ca", "O", "O", "O", "O", "O", "O", "O", "O", "O", "O", "O", "O", "O", "O", "O", "Ca", "Ca", "Ca", "C", "C", "C", "C", "C", "C", "O", "O", "O", "Ca", "Ca", "Ca", "O", "O", "O", "O", "O", "O", "O", "O", "O", "O", "O", "O", "O", "O", "O", "Ca", "Ca", "Ca", "C", "C", "C", "C", "C", "C", "O", "O", "O", "Ca", "Ca", "Ca", "O", "O", "O", "O", "O", "O", "O", "O", "O", "Pb", "Pb", "Pb", "Pb", "Pb", "Pb", "Pb", "Pb", "Pb", "Pb", "Pb", "Pb", "Pb", "Pb", "Pb", "Pb", "Pb", "Pb", "Pb", "Pb", "Pb", "Pb", "Pb", "Pb", "Pb", "Pb", "Pb", "Pb", "Pb", "Pb", "Pb", "Pb", "Pb", "Pb", "Pb", "Pb", "Pb", "Pb", "Pb", "Pb", "Pb", "Pb", "Pb", "Pb"], "positions_angstrom": [[-9.842, -8.112, 5.501], [-7.207, -12.354, 5.501], [-3.015, -3.87, 5.501], [-5.586, -7.35, 5.5], [-2.951, -11.592, 5.5], [-8.222, -3.108, 5.5], [-9.241, -11.637, 6.257], [-5.049, -3.153, 6.257], [-2.414, -7.395, 6.257], [-2.728, -10.549, 6.18], [-7.999, -2.065, 6.18], [-5.363, -6.307, 6.18], [-8.808, -8.376, 6.18], [-6.173, -12.618, 6.18], [-1.981, -4.134, 6.18], [-3.488, -9.5, 6.097], [-8.759, -1.017, 6.097], [-6.123, -5.259, 6.097], [-5.843, -9.492, 6.256], [-1.65, -1.008, 6.256], [-8.478, -5.25, 6.256], [-8.206, -9.523, 6.095], [-4.014, -1.039, 6.095], [-1.379, -5.281, 6.095], [-1.699, -10.497, 6.98], [-6.969, -2.014, 6.98], [-4.334, -6.256, 6.98], [-8.304, -7.477, 6.979], [-5.669, -11.718, 6.979], [-1.476, -3.235, 6.979], [-5.837, -8.748, 8.45], [-1.645, -0.264, 8.45], [-8.472, -4.506, 8.45], [-1.745, -7.721, 8.451], [-8.573, -11.963, 8.451], [-4.381, -3.479, 8.451], [-7.845, -7.813, 9.227], [-5.21, -12.055, 9.227], [-1.018, -3.572, 9.227], [-8.234, -10.995, 9.227], [-4.042, -2.511, 9.227], [-1.407, -6.753, 9.227], [-4.82, -8.874, 9.227], [-0.628, -0.39, 9.227], [-7.456, -4.632, 9.227], [-8.913, -9.902, 9.227], [-4.721, -1.419, 9.227], [-2.085, -5.661, 9.227], [-1.796, -9.934, 9.227], [-7.066, -1.451, 9.227], [-4.431, -5.692, 9.227], [-6.777, -5.724, 9.227], [-4.142, -9.966, 9.227], [-9.412, -1.483, 9.227], [-9.857, -6.882, 10.011], [-7.222, -11.124, 10.011], [-3.028, -2.636, 10.01], [-1.854, -12.152, 10.013], [-7.12, -3.667, 10.01], [-4.485, -7.91, 10.011], [-1.901, -9.377, 11.484], [-7.187, -0.906, 11.481], [-4.526, -5.066, 11.475], [-7.339, -8.178, 11.483], [-4.803, -12.395, 11.484], [-0.509, -3.938, 11.466], [-10.657, -12.496, 12.229], [-6.478, -4.011, 12.227], [-3.811, -8.264, 12.225], [-6.877, -7.241, 12.253], [-4.281, -11.5, 12.27], [-9.528, -3.012, 12.259], [-10.318, -9.348, 12.257], [-6.159, -0.87, 12.273], [-3.484, -5.083, 12.248], [-7.514, -6.115, 12.314], [-4.874, -10.35, 12.368], [-0.693, -1.88, 12.311], [-7.23, -10.395, 12.229], [-3.047, -1.882, 12.232], [-9.87, -6.147, 12.233], [-9.574, -10.405, 12.322], [-5.396, -1.912, 12.351], [-2.762, -6.157, 12.301], [-5.826, -7.441, 12.941], [-3.237, -11.768, 12.935], [-8.506, -3.23, 12.984], [-10.058, -8.312, 12.939], [-7.493, -12.554, 12.973], [-3.195, -4.063, 12.951], [-8.246, -9.227, 15.886], [-11.076, -11.502, 15.921], [-10.676, -14.993, 15.818], [-8.739, -5.766, 15.914], [-14.465, -10.358, 15.883], [-13.993, -13.864, 15.94], [-13.562, -17.33, 15.798], [-11.672, -8.09, 15.883], [-7.865, -12.711, 15.857], [-16.814, -16.149, 15.923], [-14.881, -6.854, 15.829], [-7.404, -7.399, 18.586], [-10.252, -9.713, 18.576], [-9.837, -13.177, 18.626], [-9.41, -16.637, 18.532], [-13.578, -8.53, 18.593], [-13.142, -12.033, 18.552], [-12.68, -15.499, 18.596], [-10.737, -6.237, 18.554], [-16.406, -10.829, 18.595], [-16.016, -14.323, 18.583], [-15.548, -17.8, 18.614], [-6.51, -5.55, 21.453], [-9.374, -7.864, 21.453], [-8.938, -11.334, 21.453], [-8.503, -14.805, 21.453], [-12.674, -6.707, 21.453], [-12.238, -10.178, 21.453], [-11.802, -13.648, 21.453], [-11.366, -17.119, 21.453], [-15.537, -9.021, 21.453], [-15.102, -12.491, 21.453], [-14.666, -15.962, 21.453], [-8.129, -9.406, 24.313], [-10.993, -11.72, 24.313], [-10.557, -15.19, 24.313], [-8.565, -5.936, 24.313], [-14.292, -10.563, 24.313], [-13.857, -14.034, 24.313], [-13.421, -17.504, 24.313], [-11.428, -8.25, 24.313], [-7.693, -12.877, 24.313], [-16.72, -16.347, 24.313], [-14.728, -7.093, 24.313]]}, "run_times": ["search of a film's placings with PET-MAD (134 atoms): 133 s on 16 vCPUs (AMD EPYC).", "r²SCAN+rVV10 relaxation of a slab, 5 runs (44 to 134 atoms): 37 to 385 s each on 16 vCPUs (AMD EPYC, Intel Xeon).", "r²SCAN+rVV10 levels of a slab (134 atoms): 96 s on 16 vCPUs (AMD EPYC)."]}